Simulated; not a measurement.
{"formula": "AgPdTe3", "space_group": "P-1", "property": "orbital make-up of the electronic states", "method": {"name": "r²SCAN+rVV10, with Löwdin's projections of the states", "program": "our DFT code", "known_error": "In our tests on 61 crystals, our DFT code and VASP agreed within 0.05 eV on a centre and 1 point on a share nine times in ten, but another choice of orbitals often changes a share by 10 to 60% of itself, and typically moves a centre by 0.1 eV, or by 0.3 for an early metal's d and 0.7 for a metal's p."}, "notes": ["Our DFT code projects the states on free atoms' orbitals, made orthogonal by Löwdin's method, and our own script averages over energy, so counts and shares are approximate.", "A shell's centre is the mean energy of the middle 80% of its filled states, over all its element's atoms, and its marks are the means around their 10% and 90% points. Its count includes its share of the bonds, so a formally empty shell has one too.", "Energies are from the Fermi level, and states are counted down to −12 eV, or −17 for Te 5s and Te 5p. A shell may have gaps between its marks, so its centre is a mean and needn't be a level. Weight in a distant band can pull a mark far out, and the centre too.", "Densities of states are of both spins, and are converged to about 5%, except beside narrow peaks and in dips. Those at the Fermi level are averaged over about 0.1 eV, so beside a steep edge they take in its tail.", "The rest of the states lies in shells that aren't named, such as most elements' outer s, or in no orbital, as between the atoms. Most metals' empty p shells aren't projected on, so their neighbours' counts and shares take in part of that weight.", "These states are calculated without spin–orbit coupling, which would split Te 5p."], "values": {"filled_shells": {"Ag 4d": {"electrons_per_atom": 9.8, "centre_eV": -4.43, "lower_mark_eV": -5.3, "upper_mark_eV": -3.0}, "Pd 4d": {"electrons_per_atom": 9.1, "centre_eV": -3.74, "lower_mark_eV": -5.3, "upper_mark_eV": -2.1}, "Te 5s": {"electrons_per_atom": 1.9, "centre_eV": -11.55, "lower_mark_eV": -12.7, "upper_mark_eV": -6.7}, "Te 5p": {"electrons_per_atom": 4.2, "centre_eV": -3.19, "lower_mark_eV": -5.7, "upper_mark_eV": -0.7}}, "states_at_the_fermi_level_per_eV_per_atom": 0.37, "mean_states_per_eV_per_atom_in_ranges_from_the_fermi_level": {"−1.5 to 0 eV": 0.57, "−0.3 to 0 eV": 0.4, "0 to 0.3 eV": 0.32, "0 to 1.5 eV": 0.45}, "shares_at_the_fermi_level_percent": {"Te 5p": 75, "Pd 4d": 12, "Te 5s": 4, "Ag 4d": 4, "the rest": 5}, "states_at_the_fermi_level_per_eV_per_atom_of_its_element": {"Ag 4d": 0.072, "Pd 4d": 0.22, "Te 5s": 0.024, "Te 5p": 0.47}}, "structure": {"cell": {"a": 6.716, "b": 6.687, "c": 7.198, "alpha": 110.7, "beta": 98.81, "gamma": 113.88}, "sites": [["Ag", "2i", 0.1055, 0.3446, 0.4591], ["Pd", "2i", 0.3377, 0.8258, 0.1627], ["Te", "2i", 0.1243, 0.3481, 0.0803], ["Te", "2i", 0.2686, 0.0232, 0.5269], ["Te", "2i", 0.471, 0.7347, 0.8279]], "relaxed_in": "r²SCAN+rVV10", "starting_structure": "a calculated one from the Alexandria database"}, "ground_state": {"method": "r²SCAN+rVV10", "program": "our DFT code", "energy_above_hull_meV_per_atom": 57, "magnetic_order": "none"}, "notes_on_the_results": {"notes": ["Within 1.5 eV of the Fermi level the density of states, per eV and atom and averaged over about 0.1 eV, is highest (0.72) at the lower end of that range. Within 1.5 eV of the Fermi level it is lowest (0.26) at +0.25 eV."]}, "run_times": {"this_property": ["Our DFT code, r²SCAN+rVV10 single point with density of states (10 atoms, 252 k-points, 1,584-point k-mesh for the density of states): 1.7 min on 16 vCPUs (AMD EPYC)."]}}